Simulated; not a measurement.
{"formula": "NiTiO3", "space_group": "R-3", "property": "the band gap in LAK, TASK, mTASK or HLE17, semilocal stand-ins for a hybrid", "method": {"name": "a meta-GGA made for gaps, starting from the crystal as relaxed in r²SCAN+U (U = 2.4 eV on Ni and 1.4 eV on Ti)", "program": "VASP 6.6.1", "settings": {"functional": "HLE17"}, "run_in": "HLE17", "in_general": "Each meta-GGA is self-consistent on the ground state's structure and magnetic order, without spin–orbit coupling. In our tests against measured gaps, mean errors for s–p semiconductors and wide-gap insulators were: TASK +0.1 and −0.5 eV, mTASK +0.4 and +0.5, LAK −0.2 and −2.4, HLE17 −0.3 and −1.7, and r²SCAN −0.6 and −2.5. All were low for oxides with empty d shells, and TASK averaged −0.7 in oxides and fluorides. VASP gives the levels, and our own scripts find the band edges. Any check in GPAW calls Libxc through a wrapper of our own for LAK and HLE17, and makes some of its PAW files afresh.", "caveats": ["HLE17's authors scaled its exchange and correlation empirically, partly to match semiconductors' measured band gaps, and this crystal may have been among those used."]}, "structure": {"cell": {"a": 5.042, "c": 13.797}, "sites": [["Ni", "6c", 0, 0, 0.1496], ["Ti", "6c", 0, 0, 0.356], ["O", "18f", 0.0157, 0.7015, 0.2533]], "relaxed_in": "r²SCAN+U (U = 2.4 eV on Ni and 1.4 eV on Ti)", "starting_structure": "a measured one from the Crystallography Open Database"}, "values": {"band_gap_in_HLE17_in_eV": 2.31, "excess_of_the_least_direct_gap_over_the_band_gap_in_HLE17_in_eV": 0.08}, "notes_on_the_results": {"notes": ["Band gap in HLE17, by VASP, on the structure and in the magnetic order that r²SCAN+U gave: 2.31 eV, indirect. The least direct gap is 2.39 eV. That is in the zone of the magnetic cell, which is twice as large as the crystal's primitive cell and folds its bands.", "Band gap in r²SCAN+U itself, by our DFT code in the ground state: 3.27 eV, direct.", "Moments within atomic spheres in HLE17: Ni 1.63 μB (r²SCAN+U has 1.69)."]}, "run_times": {"this_calculation": ["VASP, HLE17 ground state and band-edge search, including its r²SCAN start (20 atoms, 49 k-points, spin-polarised): 51 min on 16 vCPUs (AMD EPYC)."]}}